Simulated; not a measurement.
{"formula": "CaCu2GaAl", "space_group": "Imm2", "property": "orbital make-up of the electronic states", "method": {"name": "r²SCAN, with Löwdin's projections of the states", "program": "our DFT code", "known_error": "In our tests on 61 crystals, our DFT code and VASP agreed within 0.05 eV on a centre and 1 point on a share nine times in ten, but another choice of orbitals often changes a share by 10 to 60% of itself, and typically moves a centre by 0.1 eV, or by 0.3 for an early metal's d and 0.7 for a metal's p."}, "notes": ["Our DFT code projects the states on free atoms' orbitals, made orthogonal by Löwdin's method, and our own script averages over energy, so counts and shares are approximate.", "A shell's centre is the mean energy of the middle 80% of its filled states, over all its element's atoms, and its marks are the means around their 10% and 90% points. Its count includes its share of the bonds, so a formally empty shell has one too.", "Energies are from the Fermi level, and states are counted down to −12 eV, or −17 for Ga 4s, Ga 4p and Al 3p. A shell may have gaps between its marks, so its centre is a mean and needn't be a level. Weight in a distant band can pull a mark far out, and the centre too.", "Densities of states are of both spins, and are converged to about 5%, except beside narrow peaks and in dips. Those at the Fermi level are averaged over about 0.1 eV, so beside a steep edge they take in its tail.", "The rest of the states lies in shells that aren't named, such as most elements' outer s, or in no orbital, as between the atoms. Most metals' empty p shells aren't projected on, so their neighbours' counts and shares take in part of that weight.", "The empty d shell of Ca is projected on for the shares, and not for the counts.", "The d shell of Ca is wide enough to take in part of the neighbours' states, so its weight at the Fermi level can be too high."], "structure": {"cell": {"a": 3.845, "b": 4.12, "c": 11.037}, "sites": [["Ca", "2a", 0, 0, 0], ["Cu", "2a", 0, 0, 0.3946], ["Cu", "2b", 0, 0.5, 0.26], ["Ga", "2a", 0, 0, 0.6158], ["Al", "2b", 0, 0.5, 0.7583]], "relaxed_in": "r²SCAN", "starting_structure": "a calculated one from the Alexandria database"}, "values": {"filled_shells": {"Cu 3d": {"electrons_per_atom": 9.7, "centre_eV": -3.21, "lower_mark_eV": -3.9, "upper_mark_eV": -2.3}, "Ga 4s": {"electrons_per_atom": 1.3, "centre_eV": -6.46, "lower_mark_eV": -8.8, "upper_mark_eV": -1.8}, "Ga 4p": {"electrons_per_atom": 2.8, "centre_eV": -2.61, "lower_mark_eV": -5.9, "upper_mark_eV": -0.4}, "Al 3p": {"electrons_per_atom": 2.5, "centre_eV": -3.12, "lower_mark_eV": -7.0, "upper_mark_eV": -0.5}}, "states_at_the_fermi_level_per_eV_per_atom": 0.45, "mean_states_per_eV_per_atom_in_ranges_from_the_fermi_level": {"−1.5 to 0 eV": 0.43, "−0.3 to 0 eV": 0.5, "0 to 0.3 eV": 0.43, "0 to 1.5 eV": 0.35}, "shares_at_the_fermi_level_percent": {"Ga 4p": 26, "Ca 3d": 21, "Al 3p": 20, "Cu 3d": 10, "Ga 4s": 2, "the rest": 21}, "states_at_the_fermi_level_per_eV_per_atom_of_its_element": {"Ca 3d": 0.46, "Cu 3d": 0.11, "Ga 4s": 0.042, "Ga 4p": 0.58, "Al 3p": 0.45}}, "ground_state": {"method": "r²SCAN", "program": "our DFT code", "energy_above_hull_meV_per_atom": 98, "magnetic_order": "none"}, "notes_on_the_results": {"notes": ["Within 1.5 eV of the Fermi level the density of states, per eV and atom and averaged over about 0.1 eV, is highest (0.57) at the lower end of that range. Within 1.5 eV of the Fermi level it is lowest (0.24) at +1.40 eV."]}, "run_times": {"this_property": ["Our DFT code, r²SCAN single point with density of states, 2 runs (5 atoms, 10×10×10 k-mesh, 18×18×18 k-mesh for the density of states): 28 to 58 s each on 16 vCPUs (Intel Xeon).", "Of these, the runs added for the analysis of the shells (methods run: r²SCAN) used 15 vCPU-minutes.", "Of these, the runs added for the analysis of the Fermi level (methods run: r²SCAN) used 7.5 vCPU-minutes.", "A calculation may also rest on runs that weren't added for it."]}}